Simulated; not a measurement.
{"formula": "ScPdGe", "space_group": "P-62m", "property": "dilute substitutional solute", "of": {"solute": "As"}, "method": {"name": "r²SCAN supercell, relaxed in a fixed cell and corrected for its strain", "program": "dft", "known_error": "In pure non-magnetic metals, plain r²SCAN missed 22 measured heats of solution by 0.13 eV on average and up to 0.5, 32 changes of volume by 0.6 Å³ and up to 3.8, with transition metals' the worst, and 18 bindings with a vacancy by 0.07 eV and up to 0.2, and all three heats at saturation were 0.3 to 0.7 eV too high; no compound was checked."}, "notes": ["One atom of As took the place of one of Ge or Pd or Sc in a supercell of 54 atoms that repeats every 10.4 Å, and the atoms were relaxed in the fixed cell. Each of four unlike sites was calculated.", "An element's sites are numbered in the order in which the structure lists them."], "caution": "Some of these results are doubtful; see the notes after them.", "values": {"replaces": "Ge", "site": ["Ge", "2d", "1/3", "2/3", 0.5], "heat_of_solution_from_its_element_eV": -1.87, "chemical_potential_of_the_replaced_atom_for_that_heat_from_its_element_eV": -1.11, "heat_of_solution_at_saturation_eV": 0.08, "change_of_volume_Å3_per_solute_atom": -0.1}, "structure": {"cell": {"a": 6.71, "c": 3.945}, "sites": [["Sc", "3f", 0.4231, 0, 0], ["Pd", "3g", 0.7515, 0, 0.5], ["Ge", "1a", 0, 0, 0], ["Ge", "2d", "1/3", "2/3", 0.5]], "relaxed_in": "r²SCAN", "starting_structure": "a calculated one from the Materials Project"}, "ground_state": {"method": "r²SCAN", "program": "dft", "energy_above_hull_meV_per_atom": 0, "magnetic_order": "none"}, "notes_on_the_results": {"notes": ["Its heat of solution on Ge2 is −1.87 eV, counted from black As (space group Cmce, not its usual form), so dissolving it gives off heat. That is for the growth of the host that favours the solute most, with a chemical potential, counted from the element at 0 K, of −1.11 eV for Ge, in equilibrium with solid ScPd from the Materials Project. The heat would be −1.43 eV on Ge1, 0.26 eV on Pd and 1.34 eV on Sc, in the growth that favours each. So those differences needn't be site preferences. The As prefers the site of Ge2 to that of Pd by 2.26 eV where the host is grown poorest in Ge, the site of Ge2 to that of Pd by 1.64 eV where it is poorest in Pd, and the site of Ge2 to that of Pd by 1.33 eV where it is poorest in Sc. At saturation the heat on Ge2 is 0.08 eV, with chemical potentials, counted from the elements at 0 K, of −1.24 eV for As and −0.39 eV for Ge, in equilibrium with solid ScAs from the Materials Project and solid ScPd₅Ge from Alexandria. That heat depends on how stable solid ScPd₅Ge really is, for which only a predicted structure was used. The higher the heat at saturation, the less dissolves.", "With the As on Ge2, relaxing moves the nearest atoms: 3 Pd by 0.01 Å outwards; 6 Sc by under 0.01 Å. The As stays on the site, and as nearest neighbours has 3 Pd at 2.58 Å and 6 Sc at 2.82 Å. By the cell's stress and the host's bulk modulus, each atom of As would hardly change the crystal's volume, by −0.1 Å³. This state has no moments, and no run started with one on the solute.", "On Ge1 the As would change the volume by +1.2 Å³, and has 6 Pd at 2.64 Å and 3 Sc at 2.77 Å. On Pd it would change the volume by +5.0 Å³, and has 4 Ge at 2.71 to 2.76 Å, 2 Pd at 2.79 Å and 6 Sc at 3.04 to 3.13 Å. On Sc it would change the volume by +1.8 Å³, ends 0.55 Å off the site, and has 5 Ge at 2.61 to 3.07 Å, 2 Pd at 2.64 Å and 1 Sc at 2.97 Å.", "No site between the atoms was calculated. Each cell was relaxed again after the As had been pushed 0.3 Å off its place, so that no symmetry could hold it. That lowered the cell's energy by 0.02 eV for the lone As on Sc, and the results above are for that form. A lower form may still have been missed. Zero-point motion and the entropy of vibrations are left out.", "The remaining notes are on the crystal's structure and ground state.", "Learned potentials relaxed some other structures of this formula and put them higher, and DFT didn't calculate them, so one may still be lower."]}, "run_times": {"this_property": ["Choice of a supercell: 3 s on 16 vCPUs (AMD EPYC).", "r²SCAN single point, 13 runs: from 40 s (9 atoms, 1,050 k-points) to 4.9 min (54 atoms, 175 k-points) on 16 vCPUs (AMD EPYC), summing to 24 min.", "r²SCAN relaxation in a fixed cell, 13 runs (54 atoms, 3×3×3 k-mesh): from 34 s (4 steps) to 1.9 min (6 steps) on 16 vCPUs (AMD EPYC), summing to 16 min.", "Together these used 11 vCPU-hours.", "Its runs, timed or not, include those on the perfect crystal, but not any shared ones behind its elements' energies and its competing phases."]}}